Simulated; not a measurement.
{"formula": "SrNb(PO4)2", "space_group": "C2/m", "property": "effective masses", "method": {"name": "r²SCAN without spin–orbit coupling or phonons, as the bare bands' conductivity masses, averaged over each edge's carriers at 300 K", "program": "The DFT code and BoltzTraP2 26.3.1", "known_error": "We have no test on magnets or on bands as narrow as its electrons' and holes', whose masses depend strongly on the functional, and whose real carriers often hop as small polarons."}, "notes": ["A carrier's mass is the harmonic mean over directions.", "The distance to the next band is the least at one k-point, among the states within 0.1 eV of the edge.", "The masses are averaged over magnetic domains.", "The moments are held in their order, which a real crystal may have lost at 300 K. Another order, even of nearly the same energy, can halve or double a heavy mass.", "Values are capped at 50 mₑ. A heavier mass is only rough, and the interpolation's noise can make it far too light.", "The remaining notes are on the crystal's structure and ground state.", "r²SCAN can choose the wrong magnetic order, or give one to a crystal that really has none."], "caution": "Some of these results are doubtful; see the notes after them.", "structure": {"cell": {"a": 8.212, "b": 5.306, "c": 7.539, "beta": 93.9}, "sites": [["Sr", "2a", 0, 0, 0], ["Nb", "2c", 0, 0, 0.5], ["P", "4i", 0.3657, 0, 0.7266], ["O", "4i", 0.2338, 0, 0.5688], ["O", "4i", 0.2976, 0, 0.9067], ["O", "8j", 0.0306, 0.2596, 0.2952]], "relaxed_in": "r²SCAN", "starting_structure": "a calculated one from the Alexandria database"}, "values": {"electron_mass_mₑ": 6.2, "electron_masses_by_direction_mₑ": {"along b": 4.7, "at 2° from the normal to the bc plane": 5.0, "at 2° from c": 14}, "electron_density_of_states_mass_mₑ": 4.7, "effective_density_of_conduction_states_at_300_K_per_cm3": 2.5e+20, "distance_to_the_next_conduction_band_of_its_spin_eV": 0.15, "hole_mass_mₑ": 17, "hole_masses_by_direction_mₑ": {"along b": 5.9, "at 2° from a": "over 50", "at 2° from the normal to the ab plane": "over 50"}, "hole_density_of_states_mass_mₑ": 16, "effective_density_of_valence_states_at_300_K_per_cm3": 1.6e+21, "distance_to_the_next_valence_band_of_its_spin_eV": 2.86}, "ground_state": {"method": "r²SCAN", "program": "dft", "energy_above_hull_meV_per_atom": 33, "magnetic_order": "antiferromagnetic"}, "notes_on_the_results": {"notes": ["Holes: 5.89 mₑ along b, 100 at 2° from a and 1200 at 2° from the normal to the ab plane, with a harmonic mean of 16.6. Their density-of-states mass, with all bands and valleys, is 16.2 mₑ. At the edge's own wavevector, the next band of its spin lies 3.22 eV lower. Among the states within 0.1 eV of the edge, that vertical distance falls to about 2.86 eV.", "The gap of these bands, 0.95 eV, is well under HSE06's, 2.32, so their edges may be other states than the real ones, or have other shapes.", "The magnetic cell is twice as large as the crystal's primitive cell. That folds the bands, so the next band can be the same one, brought from another wavevector.", "The remaining notes are on the crystal's structure and ground state.", "Without a U, the gap in r²SCAN of a compound with moments on an open d shell can be several times too narrow."]}, "run_times": {"this_property": ["r²SCAN single point with band energies, 4 runs (24 atoms, 128 k-points, spin-polarised): from 39 s (bands at 101 k-points) to 61 s (bands at 320 k-points) on 16 vCPUs (AMD EPYC), summing to 3.5 min.", "BoltzTraP2, band interpolation and Boltzmann transport (24 atoms, 6 bands, 366 irreducible k-points): 4 s on 4 vCPUs (AMD EPYC).", "Together these used 57 vCPU-minutes."]}}